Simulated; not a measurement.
{"title": "The residual resistivity of TaC (rock salt) with S on sites of C, 12.0 for each 100 of all its sites, which is 24% of its C sites", "composition, at.%": {"Ta": 50.0, "C": 38.0, "S": 12.0}, "the perfect crystal": "TaC (rock salt), Fm-3m (225)", "series": ["The residual resistivity of TaC (rock salt) with S on sites of C", "The residual resistivity of TaC (rock salt) with defects, about 12 for each 100 of all the crystal's sites", "The residual resistivity of carbides with S on sites of C, about 12 for each 100 of all the crystal's sites"], "method": "The Kubo–Greenwood formula, summed by our own script on the levels and velocities of plane-wave PAW DFT in VASP 6.6.1, in r²SCAN, PBEsol and LDA, all on structures that PBEsol relaxed at 520 eV on 2×2×2 k-points. Each method has one self-consistent run on each cell, on 8 other inequivalent k-points, at 400 eV, with a Gaussian smearing of 0.1 eV and the PBE PAW datasets C, S and Ta. The runs have no spin, and no moments were tried. A periodic cell conducts perfectly by itself, so each one's conductivity, as a mean over directions, was summed with an added scattering rate η of 0.1 to 0.5 eV (a Lorentzian's half width), and fitted to 1/(ρ + aη) + cη. The result is the cells' mean ρ, and the extrapolation is our own. The atoms are at rest, so it leaves out phonons, as well as grain boundaries, surfaces, spin–orbit coupling and localisation beyond the cell.", "structures found by": "Three supercells of different shapes each had 104 Ta and 104 C sites. In each, 25 random C atoms were replaced by S. Each cell was shaken and relaxed on the learned potential PET-MAD, and PBEsol then relaxed its atoms and its cell. The disorder is frozen in, and wasn't annealed. We didn't calculate whether the crystal would hold so much, or would hold it in this form, so a real film may instead have other defects, clusters or a second phase.", "our tests": "We compared about 680 of our results with about 3 defects for each 100 sites, in PBEsol, with the dilute limit by another method and program, which they needn't match exactly. In hosts with ample carriers, about 530 defects with no spin gave a median of 0.99 times that limit, with four fifths between 0.78 and 1.22 times, and all between 0.3 and 2.5. Another 70 weak scatterers, whose limit is under 5 µΩ·cm, gave 0.8 to 2.3 times, and 34 that were run with spin 0.2 to 1.9. In semimetals and other hosts with few carriers, 46 gave 0.1 to 3.3 times. That leaves out the cases that we call unresolved and ten whose guests lay in another place, and no larger amount was compared. The functionals share these errors, so their spread is no bound on them.", "lab check": "This method narrowly passed its lab check on crystals. r²SCAN (or PBEsol, for three with moments) was off by a factor of 1.32 on average, where our limit for passing is 1.35, against the measured residual resistivities of 21 crystals with 2 to 26% of vacancies or solutes. It gave 0.6 to 1.3 times the measured value, but 3.5 times for one nitride whose perfect crystal is unstable. It put in the right order all ten pairs that differ only in amount, and whose measured values differ by over 20%. None had interstitials or exchanged atoms, and none was of NiAl, TiN, Ru, Mo, Rh or Ir.", "results": {"r²SCAN": {"the residual resistivity, in µΩ·cm": 99.7, "the same from each cell alone, µΩ·cm": [94.1, 105, 101], "the same from η of 0.2 to 0.6 eV, µΩ·cm": 102, "the same for the perfect crystal, which should give zero, µΩ·cm": 0.1, "states at the Fermi level, per eV and atom": 0.34, "the perfect crystal's states there": 0.31}, "PBEsol": {"the residual resistivity, in µΩ·cm": 95.7, "the same from each cell alone, µΩ·cm": [90.3, 101, 95.9], "the same from η of 0.2 to 0.6 eV, µΩ·cm": 97.6, "the same for the perfect crystal, which should give zero, µΩ·cm": 0.1, "states at the Fermi level, per eV and atom": 0.36, "the perfect crystal's states there": 0.32}, "LDA": {"the residual resistivity, in µΩ·cm": 96.2, "the same from each cell alone, µΩ·cm": [90.5, 102, 96.4], "the same from η of 0.2 to 0.6 eV, µΩ·cm": 98.0, "the same for the perfect crystal, which should give zero, µΩ·cm": 0.1, "states at the Fermi level, per eV and atom": 0.36, "the perfect crystal's states there": 0.32}}, "the methods' range, as % of their mean": 4, "the resistivity over the number of defects for each 100 of all the sites, µΩ·cm": {"r²SCAN": 8.3, "PBEsol": 8.0, "LDA": 8.0}, "each element's rough share of the states at the Fermi level within the atoms' spheres, in r²SCAN, %": {"Ta": 88, "C": 9, "S": 3}, "the relaxed cells, in PBEsol": {"density, g/cm³": 13.5, "the perfect crystal's density, g/cm³": 14.6, "swelling over the perfect crystal with as many sites, % by volume (unsure by 0.5 points or more)": 11.0, "the largest principal strain of any cell against the perfect crystal, at equal volumes, % (unsure by up to 2 points)": 1.1, "rms move of the atoms from their sites, Å": 0.23, "shortest and typical distance from an atom of the first element to the nearest of the second, Å": {"S–S": [2.77, 3.0], "S–C": [2.95, 3.12], "S–Ta": [2.3, 2.4], "C–C": [3.04, 3.14], "C–Ta": [2.03, 2.12], "Ta–Ta": [2.67, 2.92]}}, "the first cell": {"vectors, Å": [[6.949, -9.168, 6.941], [-11.482, -6.874, -0.098], [4.518, -6.912, -11.5]], "atoms, Å": [["C", -2.34, -18.31, -4.98], ["C", -2.28, -9.19, -9.34], ["C", 6.92, -16.12, -2.31], ["C", 2.29, -11.53, -6.91], ["C", 4.53, -9.25, -6.89], ["C", -4.59, -13.8, -6.84], ["C", 2.24, -13.86, -4.59], ["C", 4.53, -11.58, -4.71], ["C", -4.66, -16.07, -4.64], ["C", 2.47, -16.11, -2.29], ["C", 4.58, -13.82, -2.37], ["C", -4.53, -9.22, -6.98], ["C", 4.65, -16.19, 0.01], ["C", 6.9, -13.84, -0.12], ["C", -2.3, -11.41, -7.01], ["C", -0.02, -9.25, -6.96], ["C", 2.27, -7.03, -6.75], ["C", -6.93, -11.51, -7.04], ["C", -2.31, -13.85, -4.58], ["C", -0.03, -11.45, -4.59], ["C", -4.63, -11.46, -4.66], ["C", 2.17, -11.48, -2.41], ["C", 4.61, -9.31, -2.28], ["C", -4.7, -13.72, -2.35], ["C", 0.03, -16.05, 0.13], ["C", 2.3, -13.82, -0.05], ["C", -4.56, -15.91, 0.0], ["C", -4.61, -6.98, -4.67], ["C", -2.29, -15.98, 2.3], ["C", -0.11, -7.01, -4.58], ["C", 2.29, -4.51, -4.57], ["C", -6.96, -9.13, -4.6], ["C", -2.27, -11.34, -2.34], ["C", 2.31, -6.95, -2.24], ["C", -2.28, -13.7, -0.05], ["C", -0.07, -11.47, 0.0], ["C", 2.35, -9.23, 0.14], ["C", 4.6, -6.83, 0.11], ["C", -4.6, -11.53, -0.07], ["C", -0.03, -13.73, 2.29], ["C", 4.64, -8.99, 2.34], ["C", -4.55, -13.7, 2.23], ["C", -6.97, -6.79, -2.49], ["C", 2.2, -13.71, 4.39], ["C", 4.65, -11.41, 4.86], ["C", -4.55, -15.85, 4.53], ["C", -4.7, -9.17, -2.43], ["C", -2.36, -6.91, -2.26], ["C", -9.2, -9.14, -2.36], ["C", -2.3, -9.15, 0.08], ["C", 0.12, -6.96, 0.04], ["C", 2.33, -4.7, -0.02], ["C", -6.97, -9.15, -0.21], ["C", -2.29, -11.43, 2.26], ["C", 0.11, -9.18, 2.34], ["C", 2.35, -6.84, 2.3], ["C", -6.85, -11.48, 2.19], ["C", -2.28, -13.7, 4.54], ["C", 0.03, -11.44, 4.54], ["C", 2.34, -9.1, 4.58], ["C", 4.63, -6.82, 4.5], ["C", -4.54, -11.42, 4.42], ["C", -6.99, -4.55, -0.15], ["C", -0.06, -20.63, -4.67], ["C", -2.28, -4.71, 0.06], ["C", 0.09, -2.33, 0.07], ["C", -2.07, -6.9, 2.34], ["C", 0.1, -4.63, 2.33], ["C", -4.74, -16.09, -9.32], ["C", 2.42, -16.07, -6.91], ["C", 4.6, -13.79, -6.93], ["C", 6.85, -11.5, -7.0], ["C", 2.21, -18.29, -4.67], ["C", 4.55, -16.08, -4.64], ["C", 6.86, -13.71, -4.64], ["C", 2.3, -9.29, -9.22], ["C", 4.5, -7.02, -9.26], ["C", -4.66, -11.54, -9.31], ["C", 0.0, -13.8, -6.81], ["S", 9.2, -13.76, -2.33], ["S", -0.13, -18.49, -2.41], ["S", -0.07, -16.08, -4.45], ["S", 6.68, -11.55, -2.17], ["S", -2.1, -16.0, -2.31], ["S", -2.13, -18.36, -0.4], ["S", 2.33, -9.14, -4.48], ["S", 4.5, -6.9, -4.52], ["S", -0.09, -13.95, -2.34], ["S", 4.61, -11.54, 0.03], ["S", 4.6, -13.5, 2.27], ["S", 6.89, -11.59, 2.47], ["S", -2.37, -9.19, -4.56], ["S", -0.03, -9.12, -2.4], ["S", -6.93, -11.53, -2.47], ["S", 2.4, -11.52, 2.18], ["S", -0.25, -4.34, -2.48], ["S", 6.95, -18.35, -4.5], ["S", 9.0, -16.18, -4.44], ["S", -4.5, -6.97, 0.22], ["S", -9.16, -6.9, 0.05], ["S", -4.7, -9.09, 2.2], ["S", -2.2, -15.96, -7.16], ["S", -2.24, -13.81, -9.26], ["S", -0.08, -11.48, -9.36], ["Ta", 6.82, -13.78, -6.93], ["Ta", 2.23, -20.45, -4.72], ["Ta", 4.41, -18.42, -4.68], ["Ta", 6.59, -15.86, -4.76], ["Ta", 9.15, -13.62, -4.87], ["Ta", 0.4, -13.76, -8.82], ["Ta", 2.49, -11.54, -9.17], ["Ta", 4.59, -9.21, -9.22], ["Ta", -2.39, -18.5, -7.11], ["Ta", 0.34, -16.11, -6.9], ["Ta", 2.4, -13.79, -6.82], ["Ta", 4.56, -11.51, -6.9], ["Ta", -0.07, -18.53, -4.99], ["Ta", 2.49, -16.08, -4.6], ["Ta", 4.59, -13.76, -4.64], ["Ta", 6.85, -11.52, -4.88], ["Ta", -6.7, -11.77, -9.15], ["Ta", 2.41, -18.38, -2.42], ["Ta", 4.59, -16.17, -2.31], ["Ta", 6.7, -14.08, -2.28], ["Ta", -4.81, -13.85, -8.95], ["Ta", -2.63, -11.3, -9.36], ["Ta", 0.06, -9.0, -8.98], ["Ta", 2.32, -7.12, -8.92], ["Ta", -4.8, -16.09, -6.98], ["Ta", -2.35, -13.5, -6.72], ["Ta", 0.01, -11.5, -6.78], ["Ta", 2.32, -9.27, -7.02], ["Ta", 4.58, -7.0, -7.02], ["Ta", -2.62, -16.1, -4.77], ["Ta", -0.1, -13.58, -4.79], ["Ta", 2.22, -11.71, -4.65], ["Ta", 4.8, -9.45, -4.64], ["Ta", -2.56, -18.24, -2.89], ["Ta", 0.43, -16.24, -1.9], ["Ta", 2.46, -13.79, -2.32], ["Ta", 4.28, -11.51, -2.59], ["Ta", 0.29, -18.31, 0.13], ["Ta", 2.44, -16.11, 0.08], ["Ta", 4.59, -14.07, -0.17], ["Ta", 7.08, -11.17, 0.19], ["Ta", -4.61, -11.48, -6.93], ["Ta", -2.38, -9.23, -7.15], ["Ta", -0.06, -6.98, -6.91], ["Ta", 2.25, -4.87, -6.74], ["Ta", -4.47, -13.71, -4.67], ["Ta", -2.29, -11.64, -4.66], ["Ta", 0.0, -9.3, -4.91], ["Ta", 1.99, -6.7, -4.56], ["Ta", -4.72, -15.92, -2.24], ["Ta", -2.55, -13.51, -2.39], ["Ta", -0.03, -11.55, -2.26], ["Ta", 2.51, -9.19, -1.97], ["Ta", 4.59, -7.13, -2.01], ["Ta", -2.32, -15.84, 0.23], ["Ta", 0.01, -13.71, 0.15], ["Ta", 2.04, -11.57, -0.26], ["Ta", 4.63, -8.98, 0.09], ["Ta", -9.07, -9.15, -4.52], ["Ta", 0.01, -16.08, 2.26], ["Ta", 2.12, -14.02, 2.22], ["Ta", 4.63, -11.05, 2.82], ["Ta", -6.95, -11.26, -4.96], ["Ta", -4.85, -9.2, -4.65], ["Ta", -2.23, -6.78, -4.56], ["Ta", 0.1, -4.84, -4.93], ["Ta", -4.42, -11.45, -2.39], ["Ta", -2.55, -9.12, -2.01], ["Ta", 0.03, -6.71, -2.19], ["Ta", 2.12, -4.71, -2.3], ["Ta", -4.57, -13.73, -0.07], ["Ta", -2.26, -11.46, -0.03], ["Ta", 0.1, -9.23, 0.2], ["Ta", 2.29, -6.86, 0.02], ["Ta", -4.61, -15.83, 2.26], ["Ta", -2.26, -13.66, 2.28], ["Ta", -0.15, -11.44, 2.28], ["Ta", 2.39, -8.98, 2.34], ["Ta", 4.62, -6.83, 2.3], ["Ta", -2.3, -15.94, 4.37], ["Ta", 0.0, -13.72, 4.51], ["Ta", 2.24, -11.36, 4.6], ["Ta", 4.68, -8.98, 4.59], ["Ta", -6.92, -8.94, -2.32], ["Ta", -4.66, -6.88, -2.53], ["Ta", -2.64, -4.74, -2.15], ["Ta", 0.07, -1.91, -2.03], ["Ta", -6.88, -11.5, 0.06], ["Ta", -4.75, -9.44, -0.28], ["Ta", -2.01, -6.86, 0.0], ["Ta", 0.08, -4.7, 0.12], ["Ta", -4.48, -11.57, 2.25], ["Ta", -2.11, -9.16, 2.23], ["Ta", 0.05, -6.9, 2.29], ["Ta", 2.29, -4.62, 2.29], ["Ta", -4.53, -13.71, 4.48], ["Ta", -2.19, -11.44, 4.57], ["Ta", 0.02, -9.16, 4.52], ["Ta", -9.22, -9.47, -0.19], ["Ta", -6.81, -6.75, -0.37], ["Ta", -4.8, -4.64, -0.41], ["Ta", -2.02, -2.62, 0.0], ["Ta", -0.1, -22.76, -4.72], ["Ta", -7.19, -9.37, 1.87]]}, "run_times": ["relaxations with the learned potential PET-MAD, and not DFT, 4 runs (208 atoms): 41 to 120 s each on 4 vCPUs (AMD EPYC).", "PBEsol relaxation, in VASP, 4 runs (208 atoms): 468 to 3,411 s each on 32 vCPUs (AMD EPYC).", "r²SCAN single point with optical matrix elements, in VASP, 6 runs (208 atoms): 1,004 to 2,657 s each on 32 vCPUs (AMD EPYC, Intel Xeon).", "PBEsol single point with optical matrix elements, in VASP, 6 runs (208 atoms): 798 to 1,430 s each on 32 vCPUs (AMD EPYC, Intel Xeon).", "LDA single point with optical matrix elements, in VASP, 6 runs (208 atoms): 655 to 2,048 s each on 32 vCPUs (AMD EPYC)."]}